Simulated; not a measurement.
{"formula": "Sr4CoTaO8", "space_group": "Cmmm", "property": "effective masses", "method": {"name": "r²SCAN+U without spin–orbit coupling or phonons, as the bare bands' conductivity masses, averaged over each edge's carriers at 300 K", "program": "The DFT code and BoltzTraP2 26.3.1", "known_error": "We have no test on the edges of a gap that may lie between d levels, whose masses depend strongly on the functional and the U."}, "notes": ["A carrier's mass is the harmonic mean over directions.", "The distance to the next band is the least at one k-point, among the states within 0.1 eV of the edge.", "Values are capped at 50 mₑ. A heavier mass is only rough, and the interpolation's noise can make it far too light.", "Coordinates of k are in the reciprocal axes of the conventional cell.", "The remaining notes are on the crystal's structure and ground state.", "In a compound of low-spin Fe, Co or Ni without moments, the gap in r²SCAN+U can be too wide as well as too narrow."], "values": {"electron_mass_mₑ": 0.72, "electron_masses_by_direction_mₑ": {"along a": 0.48, "along c": 0.48, "along b": "over 50"}, "electron_density_of_states_mass_mₑ": 2.1, "effective_density_of_conduction_states_at_300_K_per_cm3": 7.5e+19, "conduction_bottom_at": "zone-boundary point k = (0, 1, 0)", "distance_to_the_next_conduction_band_eV": 0.35, "hole_mass_mₑ": 1.9, "hole_masses_by_direction_mₑ": {"along a": 0.99, "along b": 1.9, "along c": 24}, "hole_density_of_states_mass_mₑ": 3.2, "effective_density_of_valence_states_at_300_K_per_cm3": 1.4e+20, "valence_top_at": "zone-boundary point k = (0, 1, 0)", "distance_to_the_next_valence_band_eV": 0.04}, "structure": {"cell": {"a": 5.462, "b": 12.661, "c": 5.445}, "sites": [["Sr", "4i", 0, 0.3514, 0], ["Sr", "4j", 0, 0.1443, 0.5], ["Co", "2a", 0, 0, 0], ["Ta", "2c", 0.5, 0, 0.5], ["O", "4i", 0, 0.1575, 0], ["O", "4j", 0, 0.3403, 0.5], ["O", "8o", 0.2468, 0, 0.247]], "relaxed_in": "r²SCAN+U (U = 2.3 eV on Co)", "starting_structure": "a calculated one, made by putting other elements into a structure from the Materials Project or the Crystallography Open Database and relaxing it with the learned potential PET-OMat"}, "ground_state": {"method": "r²SCAN+U", "program": "dft", "energy_above_hull_meV_per_atom": 0, "magnetic_order": "none"}, "notes_on_the_results": {"notes": ["Electrons, whose edge lies at the zone-boundary point k = (0, 1, 0): 0.48 mₑ along a, 0.48 along c and 8800 along b, with a harmonic mean of 0.72. Their density-of-states mass, with all bands and valleys, is 2.08 mₑ. At the edge's own wavevector, the next band lies 0.59 eV higher. Among the states within 0.1 eV of the edge, that vertical distance falls to about 0.35 eV."]}, "run_times": {"this_property": ["r²SCAN+U single point with band energies, 6 runs (14 atoms, 200 k-points): from 11 s (bands at 62 k-points) to 15 s (bands at 320 k-points) on 16 vCPUs (AMD EPYC), summing to 80 s.", "r²SCAN+U single point with band energies (14 atoms, 200 k-points, bands at 1 k-point): 13 s on 4 vCPUs (AMD EPYC).", "BoltzTraP2, band interpolation and Boltzmann transport (14 atoms, 5 bands, 693 irreducible k-points): 29 s on 4 vCPUs (AMD EPYC).", "Together these used 24 vCPU-minutes."]}}